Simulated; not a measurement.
{"material": "amorphous SiO₂/largely crystalline HfO₂ with an oxide layer of 50% Ce and 50% W", "family": "dipole layers between amorphous silica and largely crystalline hafnia", "design": {"dopant": "Ce", "codopant": "W", "share": 50}, "added_cations_1e14_per_cm2": {"Ce": 3.63, "W": 3.63}, "method": "Learned potentials made this structure. NEP89 quenched the two films, and PET-MAD relaxed them, and then, with every mass set to 25 u, melted the middle of the stack at 5000 K, held it at 3200 K for 4.5 ps, cooled it to 1400 K in 9 ps and then to 100 K, and relaxed it. r²SCAN at 500 eV (PAW, Γ point, dipole correction) then relaxed it for up to 12 steps, towards 0.12 eV/Å. Atoms tagged 0 stayed where the potentials put them, and those tagged 2 moved as one body. The undoped stacks' and crystalline oxides' values were calculated beforehand in the DFT code, with the same PAW files. A threshold shift is the vacuum step of a blank, which is the same stack with a layer of HfO₂, less this stack's.", "check_against_measurements": "This method missed its check: for six elements, differences between mean shifts were 0.32 V off, where 0.25 was allowed and predicting no change gives 0.44. That supports a large change's direction, and not its size. The other quantities are unchecked. No measured shift was compared for Ce. No measured shift was compared for W.", "limits": "There is no silicon channel, gate metal or fixed charge, and the layer was put at the interface by hand. The potentials have no explicit long-range electrostatics. PET-MAD's energies favour large dipoles more than r²SCAN's do, so it probably exaggerates differences between layers. The slab's free faces can set its gap. The melt's height is fixed by an assumed volume for each oxide, which the added thickness mostly repeats.", "note": "This is one small glass. Its step scatters from glass to glass by 0.6 to 1.2 V, depending on the layer, so only the mean of many is a prediction. A state's shares are as the DFT code divides it among the atoms, and another division would give other shares.", "zero_of_the_shifts": "The blank only adds HfO₂ to HfO₂, which should shift nothing, yet its vacuum step lies 0.26 ± 0.05 V from that of the stack with no layer, for an unknown cause. So the zero of these shifts is unsure by about that much, and those from the blank were mostly more negative than the measured ones.", "threshold_shift_of_all_cells_V": {"mean": -0.465, "standard_error": 0.059, "cells": 124, "mean_from_the_stack_with_no_layer": -0.196}, "r2SCAN": {"vacuum_step_hafnia_less_silica_eV": -1.391, "slab_gap_eV": 1.296, "highest_filled_state_shares": {"O": 0.9, "Si": 0.01, "Hf": 0.01, "W": 0.01, "Ce": 0.07}, "lowest_empty_state_shares": {"O": 0.05, "Si": 0.0, "Hf": 0.0, "W": 0.0, "Ce": 0.95}, "threshold_shift_V": -0.253, "largest_force_left_eV_per_angstrom": 0.091, "dopants": {"Ce": {"effective_coordination_number": 5.12, "oxygen_bond_angstrom": 2.221, "share_of_its_oxygens_on_Si": 0.24, "share_of_its_oxygens_on_Hf": 0.67}, "W": {"effective_coordination_number": 4.52, "oxygen_bond_angstrom": 1.834, "share_of_its_oxygens_on_Si": 0.3, "share_of_its_oxygens_on_Hf": 0.4}}, "Si_O_Si_bridges": 43, "oxygens_on_one_Si": 11, "O_O_bonds": 0}, "structure_from_the_learned_potentials": {"cell_angstrom": [10.5, 10.5, 30.0], "elements": "O Si Si O O Si Si O O Si O O Si O O O O O Si O O O O O O O O O Si O O Si O O O Si Si O O O Si O O O Si O O Si O O Si Si Si O Si O O O O Si O O Si Si Si O Si Si O O O O O O Hf O Hf Hf O O O O Hf Hf O Hf O O O O O O Hf Hf O O Hf Hf O O Hf O O Hf Hf O O O O Hf Hf O O Hf O O Hf O O O O O Hf O O Hf O Hf O Hf O O O O Hf O O O Hf O O O O Hf O O O O W O O O O O W Ce Ce O O W O Ce W O O Ce O O O O O O", "tags": "0111010000010110100011110101010100000000111101111010001110010101110110011122112221212211122212112211221222211112112111221212121112222212112211211111111111111111111111111111", "positions_angstrom": [[0.079, 10.281, 7.672], [8.78, 3.702, 11.453], [7.358, 6.318, 12.091], [6.856, 1.476, 9.791], [1.404, 2.57, 7.468], [6.886, 3.009, 9.192], [5.028, 10.358, 7.036], [2.867, 2.865, 5.358], [10.083, 4.404, 7.691], [9.795, 4.608, 6.08], [2.537, 8.238, 8.44], [7.974, 2.281, 11.993], [1.362, 2.436, 5.846], [7.833, 10.041, 11.515], [5.239, 0.166, 11.581], [9.0, 10.304, 5.512], [8.215, 7.34, 11.057], [5.268, 10.115, 8.615], [1.043, 3.939, 8.268], [8.203, 4.44, 5.729], [8.556, 9.148, 9.147], [6.037, 6.02, 11.212], [4.05, 4.712, 12.083], [10.249, 2.957, 11.801], [4.459, 1.349, 6.732], [1.275, 6.916, 10.297], [0.972, 0.906, 5.456], [3.915, 8.337, 13.237], [0.024, 10.211, 6.034], [2.8, 5.145, 14.844], [4.045, 9.175, 6.503], [3.267, 1.188, 15.344], [6.815, 3.069, 7.512], [0.403, 8.743, 5.513], [2.076, 5.134, 7.873], [9.358, 0.05, 8.724], [3.682, 5.298, 8.095], [0.218, 3.483, 5.319], [10.279, 6.094, 5.63], [7.656, 1.917, 5.393], [1.862, 10.106, 10.845], [1.73, 9.618, 12.382], [7.998, 4.846, 12.432], [3.519, 0.17, 14.091], [0.621, 7.326, 6.253], [3.935, 5.551, 9.653], [1.831, 8.864, 14.934], [4.941, 9.885, 10.187], [6.043, 8.624, 10.408], [2.228, 7.192, 6.042], [7.984, 1.096, 10.924], [4.264, 2.882, 6.204], [7.805, 0.562, 6.258], [8.265, 0.832, 7.803], [1.181, 2.637, 11.145], [8.212, 3.687, 9.863], [5.619, 3.709, 9.945], [6.435, 10.212, 6.253], [4.238, 3.925, 7.461], [4.939, 4.942, 10.762], [4.31, 6.599, 7.341], [1.271, 3.612, 9.829], [3.308, 7.849, 7.051], [2.683, 9.309, 13.671], [1.104, 7.972, 9.073], [9.402, 0.946, 10.064], [7.058, 3.302, 5.941], [7.693, 8.743, 10.453], [0.733, 9.304, 9.942], [5.545, 3.432, 5.324], [0.199, 7.421, 7.837], [1.555, 5.201, 12.617], [9.481, 8.897, 19.06], [7.052, 10.474, 20.301], [4.24, 3.746, 23.155], [0.358, 3.749, 24.629], [5.754, 8.999, 20.62], [0.82, 9.189, 16.625], [5.655, 5.501, 22.672], [3.126, 5.496, 22.867], [2.8, 0.245, 24.678], [7.389, 2.062, 19.058], [6.904, 1.995, 24.255], [0.576, 5.517, 20.552], [8.377, 5.496, 22.867], [6.904, 8.994, 24.256], [1.883, 7.328, 20.594], [9.754, 0.32, 20.869], [6.986, 7.434, 20.332], [8.049, 7.244, 24.679], [5.609, 3.749, 24.627], [5.653, 1.999, 22.67], [3.183, 3.767, 19.282], [1.655, 8.994, 24.257], [9.604, 9.059, 15.514], [9.746, 3.774, 21.076], [1.654, 5.495, 24.258], [4.241, 7.246, 23.156], [4.69, 3.221, 14.018], [9.698, 5.396, 19.074], [1.654, 1.995, 24.255], [0.359, 0.249, 24.629], [4.31, 5.623, 19.129], [9.492, 3.746, 23.155], [9.491, 7.248, 23.156], [0.358, 7.25, 24.631], [0.404, 2.0, 22.672], [9.876, 2.296, 18.971], [8.07, 7.086, 17.088], [8.485, 7.026, 19.025], [5.81, 5.47, 20.578], [3.127, 8.995, 22.867], [2.646, 3.822, 17.3], [8.387, 3.76, 19.535], [8.05, 0.245, 24.678], [1.749, 3.781, 20.731], [8.725, 0.406, 18.894], [4.475, 3.881, 21.024], [2.799, 7.243, 24.68], [3.126, 1.998, 22.866], [0.459, 7.122, 16.56], [8.376, 8.996, 22.867], [1.828, 5.543, 16.603], [2.8, 3.745, 24.681], [9.815, 7.204, 20.981], [9.49, 0.247, 23.154], [4.518, 2.24, 19.142], [5.944, 1.891, 20.511], [4.565, 0.248, 20.993], [4.24, 0.247, 23.154], [5.608, 0.25, 24.628], [0.405, 5.5, 22.673], [8.376, 1.997, 22.865], [5.608, 7.249, 24.631], [0.514, 9.009, 20.439], [0.405, 8.999, 22.671], [2.35, 0.48, 16.551], [2.319, 2.441, 14.889], [6.905, 5.495, 24.257], [5.655, 8.999, 22.672], [4.502, 7.155, 21.07], [7.166, 5.305, 19.035], [8.05, 3.745, 24.68], [0.669, 1.961, 20.567], [3.14, 7.08, 17.352], [6.48, 10.176, 14.928], [4.298, 8.642, 19.174], [1.502, 1.142, 10.608], [0.439, 6.219, 11.795], [9.816, 5.156, 10.975], [10.15, 7.134, 13.09], [1.718, 8.858, 18.604], [7.328, 2.081, 16.354], [2.33, 2.775, 12.278], [3.196, 3.879, 13.56], [3.327, 0.271, 18.869], [0.79, 2.398, 16.923], [0.238, 4.297, 16.318], [4.708, 1.549, 15.925], [6.354, 0.67, 16.47], [1.817, 5.627, 18.868], [9.038, 7.203, 15.302], [3.164, 7.166, 19.151], [3.333, 9.711, 10.3], [1.938, 2.057, 18.916], [5.806, 9.272, 13.125], [5.148, 0.102, 17.875], [1.748, 0.168, 20.598], [7.557, 10.156, 17.461], [6.986, 3.688, 20.974], [7.104, 7.268, 13.396], [10.329, 0.376, 17.382]]}, "structure_after_r2SCAN": {"cell_angstrom": [10.5, 10.5, 30.0], "elements": "O Si Si O O Si Si O O Si O O Si O O O O O Si O O O O O O O O O Si O O Si O O O Si Si O O O Si O O O Si O O Si O O Si Si Si O Si O O O O Si O O Si Si Si O Si Si O O O O O O Hf O Hf Hf O O O O Hf Hf O Hf O O O O O O Hf Hf O O Hf Hf O O Hf O O Hf Hf O O O O Hf Hf O O Hf O O Hf O O O O O Hf O O Hf O Hf O Hf O O O O Hf O O O Hf O O O O Hf O O O O W O O O O O W Ce Ce O O W O Ce W O O Ce O O O O O O", "tags": "0111010000010110100011110101010100000000111101111010001110010101110110011122112221212211122212112211221222211112112111221212121112222212112211211111111111111111111111111111", "positions_angstrom": [[0.079, 10.281, 7.672], [8.81, 3.675, 11.433], [7.398, 6.297, 12.044], [6.86, 1.467, 9.79], [1.404, 2.57, 7.468], [6.905, 2.996, 9.18], [5.028, 10.358, 7.036], [2.867, 2.865, 5.358], [10.083, 4.404, 7.691], [9.795, 4.608, 6.08], [2.537, 8.238, 8.44], [7.999, 2.262, 11.985], [1.362, 2.436, 5.846], [7.839, 10.018, 11.5], [5.262, 0.161, 11.543], [9.0, 10.304, 5.512], [8.23, 7.327, 11.009], [5.268, 10.115, 8.615], [1.043, 3.939, 8.268], [8.203, 4.44, 5.729], [8.549, 9.148, 9.126], [6.063, 6.015, 11.19], [4.087, 4.676, 12.04], [10.279, 2.941, 11.808], [4.459, 1.349, 6.732], [1.333, 6.883, 10.275], [0.972, 0.906, 5.456], [3.967, 8.211, 12.998], [0.024, 10.211, 6.034], [2.947, 5.053, 14.748], [4.045, 9.175, 6.503], [3.445, 1.021, 15.224], [6.815, 3.069, 7.512], [0.403, 8.743, 5.513], [2.076, 5.134, 7.873], [9.358, 0.05, 8.724], [3.682, 5.298, 8.095], [0.218, 3.483, 5.319], [10.279, 6.094, 5.63], [7.656, 1.917, 5.393], [1.854, 10.082, 10.824], [1.731, 9.574, 12.359], [8.034, 4.832, 12.402], [3.666, -0.018, 13.98], [0.621, 7.326, 6.253], [3.951, 5.557, 9.647], [2.009, 8.65, 14.838], [4.935, 9.863, 10.169], [6.044, 8.608, 10.39], [2.228, 7.192, 6.042], [7.989, 1.08, 10.914], [4.264, 2.882, 6.204], [7.805, 0.562, 6.258], [8.265, 0.832, 7.803], [1.201, 2.608, 11.13], [8.24, 3.657, 9.847], [5.644, 3.708, 9.922], [6.435, 10.212, 6.253], [4.238, 3.925, 7.461], [4.972, 4.94, 10.726], [4.31, 6.599, 7.341], [1.284, 3.597, 9.825], [3.308, 7.849, 7.051], [2.766, 9.157, 13.546], [1.112, 7.951, 9.069], [9.407, 0.936, 10.066], [7.058, 3.302, 5.941], [7.695, 8.731, 10.427], [0.718, 9.268, 9.942], [5.545, 3.432, 5.324], [0.199, 7.421, 7.837], [1.559, 5.109, 12.603], [9.725, 8.847, 18.901], [7.32, 10.44, 20.161], [4.51, 3.709, 22.966], [0.628, 3.712, 24.44], [6.003, 8.974, 20.425], [1.004, 9.073, 16.523], [5.926, 5.464, 22.483], [3.396, 5.458, 22.678], [3.07, 0.207, 24.488], [7.632, 2.015, 18.868], [7.174, 1.958, 24.066], [0.8, 5.463, 20.375], [8.647, 5.459, 22.678], [7.175, 8.957, 24.066], [2.148, 7.269, 20.44], [10.015, 0.284, 20.689], [7.235, 7.409, 20.157], [8.319, 7.207, 24.49], [5.879, 3.712, 24.438], [5.923, 1.962, 22.481], [3.419, 3.736, 19.103], [1.925, 8.956, 24.068], [9.828, 9.094, 15.37], [9.993, 3.728, 20.884], [1.925, 5.458, 24.068], [4.512, 7.209, 22.967], [4.832, 3.099, 13.896], [9.926, 5.357, 18.892], [1.925, 1.958, 24.066], [0.629, 0.211, 24.439], [4.543, 5.6, 18.928], [9.762, 3.709, 22.966], [9.761, 7.21, 22.966], [0.628, 7.213, 24.442], [0.674, 1.962, 22.482], [10.12, 2.272, 18.786], [8.159, 7.159, 16.972], [8.72, 6.995, 18.857], [6.046, 5.444, 20.388], [3.397, 8.958, 22.678], [2.842, 3.794, 17.134], [8.616, 3.724, 19.35], [8.32, 0.207, 24.489], [1.997, 3.735, 20.557], [8.982, 0.369, 18.754], [4.72, 3.862, 20.831], [3.07, 7.205, 24.491], [3.396, 1.96, 22.677], [0.524, 7.058, 16.482], [8.646, 8.959, 22.678], [1.951, 5.501, 16.488], [3.071, 3.708, 24.492], [10.069, 7.16, 20.8], [9.76, 0.209, 22.965], [4.748, 2.215, 18.969], [6.188, 1.847, 20.317], [4.812, 0.207, 20.799], [4.51, 0.209, 22.965], [5.878, 0.213, 24.439], [0.676, 5.463, 22.484], [8.647, 1.96, 22.676], [5.878, 7.212, 24.442], [0.762, 8.959, 20.275], [0.675, 8.962, 22.482], [2.552, 0.311, 16.425], [2.508, 2.288, 14.791], [7.175, 5.458, 24.068], [5.925, 8.962, 22.483], [4.757, 7.126, 20.878], [7.398, 5.271, 18.862], [8.321, 3.708, 24.49], [0.919, 1.928, 20.383], [3.292, 7.042, 17.168], [6.66, 9.982, 14.861], [4.542, 8.586, 18.965], [1.48, 1.109, 10.584], [0.498, 6.155, 11.75], [9.832, 5.133, 10.933], [10.193, 7.101, 13.012], [1.956, 8.789, 18.488], [7.497, 2.023, 16.135], [2.388, 2.71, 12.226], [3.33, 3.771, 13.494], [3.556, 0.224, 18.706], [1.008, 2.32, 16.781], [0.412, 4.203, 16.206], [4.895, 1.353, 15.782], [6.591, 0.581, 16.356], [2.034, 5.576, 18.71], [9.067, 7.291, 15.157], [3.392, 7.135, 18.974], [3.331, 9.698, 10.293], [2.184, 2.014, 18.739], [5.828, 9.237, 13.064], [5.498, 0.084, 17.844], [1.998, 0.132, 20.418], [7.857, 10.116, 17.289], [7.226, 3.647, 20.781], [7.163, 7.247, 13.35], [10.591, 0.302, 17.308]]}, "run_times": ["melt and quench of 2 cells with the learned potential PET-MAD, 64 runs (172 atoms): 3,196 to 5,453 s each on 4 vCPUs (AMD EPYC).", "r²SCAN relaxation, 128 runs (172 atoms): 432 to 8,788 s each on 16 vCPUs (AMD EPYC, Intel Xeon).", "HSE06 single point, 4 runs (172 atoms): 599 to 1,943 s each on 16 vCPUs (AMD EPYC, Intel Xeon)."]}